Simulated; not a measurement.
{"formula": "ZnInSb", "space_group": "Pnma", "property": "electric field gradients and quadrupole couplings", "method": {"name": "r²SCAN+rVV10", "program": "dft", "known_error": "In our tests on 74 crystals, 83 quadrupole couplings of various elements lay typically 10% from the measured ones, and within 25% four times in five, though small ones can be far off."}, "notes": ["The gradients are for atoms at rest. Vzz is the tensor's principal value of largest size. A coupling is the size of eQVzz/h, for the isotope's tabulated quadrupole moment Q (Stone, IAEA, INDC(NDS)-0833, 2021).", "Spin–orbit coupling is left out, which can move the gradients at and beside In and Sb. In our tests it moved some heavy elements' by next to nothing, and Bi's in Bi₂Se₃ by over half."], "caution": "Some of these results are doubtful; see the notes after them.", "values": {"sites": {"Zn": {"Vzz_1e21_V_per_m2": 3.09, "asymmetry": 0.08, "isotope": "67Zn", "quadrupole_coupling_size_MHz": 9.1, "highest_NQR_line_MHz": 2.73}, "In": {"Vzz_1e21_V_per_m2": -4.32, "asymmetry": 0.64, "isotope": "115In", "quadrupole_coupling_size_MHz": 80.7, "highest_NQR_line_MHz": 13.0}, "Sb": {"Vzz_1e21_V_per_m2": 4.11, "asymmetry": 0.23, "Vzz_axis": "at 77° to its shortest bond (to Zn)", "isotope": "121Sb", "quadrupole_coupling_size_MHz": 54.0, "highest_NQR_line_MHz": 16.0}}}, "structure": {"cell": {"a": 8.863, "b": 4.566, "c": 7.258}, "sites": [["Zn", "4c", 0.1599, 0.25, 0.0851], ["In", "4c", 0.4633, 0.25, 0.8468], ["Sb", "4c", 0.3373, 0.25, 0.3826]], "relaxed_in": "r²SCAN+rVV10", "starting_structure": "a calculated one from the Alexandria database"}, "ground_state": {"method": "r²SCAN+rVV10", "program": "dft", "energy_above_hull_meV_per_atom": 134, "magnetic_order": "none"}, "notes_on_the_results": {"notes": ["By Löwdin's projections, Sb's p orbital along the axis of Vzz holds 1.26 electrons, and the two across it 1.35 each on average. These counts move charge from anions to cations, so they compare only between sites with like neighbours, and to about 0.03 electron. In our tests an imbalance of under 0.2 electron followed the gradient poorly.", "At Zn and In, a coarser mesh of k-points may change the gradient by up to a quarter, or by 0.04 × 10²¹ V/m² where it is small."]}, "run_times": {"this_property": ["r²SCAN+rVV10 single point with electric field gradients, 2 runs (12 atoms): 12 s (320 k-points) and 41 s (600 k-points) on 16 vCPUs.", "r²SCAN+rVV10 single point (12 atoms, 320 k-points): 22 s on 16 vCPUs (Intel Xeon).", "Together these used 20 vCPU-minutes."]}}